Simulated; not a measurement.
{"formula": "HgI2", "space_group": "P4_2/nmc", "property": "large polarons", "method": {"name": "r²SCAN+rVV10, by Fröhlich's model and Feynman's solution of it, from the band masses, the Born charges and the vibrations at Γ, with the response to a field in r²SCAN", "program": "dft", "known_error": "In our tests on six simple semiconductors and halides, the electrons' coupling lay within 20% of the value that follows from measurements in five (listed by Devreese, arXiv:cond-mat/0004497) and was half of it in CuCl (whose measured phonon we took from memory), and holes, edges of d or f bands and compounds of Pb, Bi or Po weren't tested."}, "notes": ["Spin–orbit coupling is left out. Where an edge is made of the levels of Hg or I, other than s levels, it can change that carrier's mass severalfold, and the other values change with the mass.", "Masses are in electron masses, at the polar phonons' energy from each band edge, and α is the Fröhlich coupling. The model leaves out short-range forces, which can trap a carrier whatever its α.", "The remaining notes are on the crystal's structure and ground state.", "The gap of a halide in r²SCAN+rVV10 is typically 25 to 35% too narrow, by our tests.", "With spin–orbit coupling a gap in r²SCAN+rVV10 is usually too narrow, so it needn't be nearer the real one than the gap without."], "caution": "Some of these results are doubtful; see the notes after them.", "structure": {"origin_choice": 2, "cell": {"a": 4.4, "c": 12.466}, "sites": [["Hg", "2a", 0.75, 0.25, 0.75], ["I", "4d", 0.25, 0.25, 0.1085]], "relaxed_in": "r²SCAN+rVV10", "starting_structure": "a measured one from the Crystallography Open Database"}, "values": {"electron_frohlich_coupling": null, "electron_polaron_binding_meV": null, "electron_polaron_mass_m_e": null, "hole_frohlich_coupling": null, "hole_polaron_binding_meV": null, "hole_polaron_mass_m_e": null, "mean_longitudinal_polar_phonon_meV": null}, "ground_state": {"method": "r²SCAN+rVV10", "program": "dft", "energy_above_hull_meV_per_atom": 0, "magnetic_order": "none"}, "notes_on_the_results": {"notes": ["A polar vibration is so soft that the coupling depends on small errors in the forces. The lowest polar one lies at 12 cm⁻¹, and its kinetic energy is 71% I and 29% Hg. Adding (2.5 meV)² to the square of each vibration's energy changes the coupling by more than our limit of 8%.", "ε∞ is 5.49 and ε₀ is too large to be sure of, and 1/ε∞ − 1/ε₀, as a mean over directions, is 0.145. The longitudinal polar modes that screen most lie between 2 and 16 meV. One mean stands for them only roughly. Of all this, only ε∞ counts as a value.", "Electrons, at Γ: the conductivity mass is 0.20, and α uses ⟨√m⟩² = 0.20. Summed over the polar modes, α is 3.46, and with a mean phonon of 6 meV the length √(ħ/2mω) is 57.1 Å. The polaron is bound by 20.8 meV, and its mass is 0.44. None of these numbers for the electrons counts as a value, since they rest on that soft vibration.", "Holes, at Γ: the conductivity mass is 0.81, and α uses ⟨√m⟩² = 0.75, over 2 bands. Summed over the polar modes, α is 6.65, and with a mean phonon of 6 meV the length √(ħ/2mω) is 29.7 Å. The polaron is bound by 43.7 meV, and its mass is 14. The bands' mixing, which is left out, would make the polaron heavier. By direction and band, the masses run from about 0.20 to 3.2 or more, so one mass stands for them only roughly. The polaron's binding and mass are unsure, since so strongly coupled a carrier may well trap itself and hop, which a large polaron's model doesn't describe. None of these numbers for the holes counts as a value, since they rest on that soft vibration.", "The lowest vibration at Γ, at 12 cm⁻¹, is too near zero to tell whether the crystal would distort.", "With so narrow a calculated gap, ε∞ and a light band's mass can be far off, and the polarons' values with them."]}, "run_times": {"this_property": ["r²SCAN+rVV10 finite-difference Γ-point phonons with their ground state, 2 runs (6 atoms): 20 s (100 k-points) and 51 s (384 k-points) on 16 vCPUs (AMD EPYC).", "r²SCAN DFPT permittivity and Born charges with their ground state (6 atoms, 100 k-points, further k-points of its own for the field's response): 26 s on 16 vCPUs (AMD EPYC).", "r²SCAN+rVV10 single point with band energies (6 atoms, 36 k-points, bands at 49 k-points): 9 s on 4 vCPUs (AMD EPYC).", "Together these used 26 vCPU-minutes."]}}